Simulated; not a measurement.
{"formula": "LaGa", "space_group": "Pm-3m", "property": "orbital make-up of the electronic states", "method": {"name": "r²SCAN, with Löwdin's projections of the states", "program": "our DFT code", "known_error": "In our tests on 61 crystals, our DFT code and VASP agreed within 0.05 eV on a centre and 1 point on a share nine times in ten, but another choice of orbitals often changes a share by 10 to 60% of itself, and typically moves a centre by 0.1 eV, or by 0.3 for an early metal's d and 0.7 for a metal's p."}, "notes": ["Our DFT code projects the states on free atoms' orbitals, made orthogonal by Löwdin's method, and our own script averages over energy, so counts and shares are approximate.", "A shell's centre is the mean energy of the middle 80% of its filled states, over all its element's atoms, and its marks are the means around their 10% and 90% points. Its count includes its share of the bonds, so a formally empty shell has one too.", "Energies are from the Fermi level, and states are counted down to −12 eV, or −17 for La 5d, Ga 4s and Ga 4p. A shell may have gaps between its marks, so its centre is a mean and needn't be a level. Weight in a distant band can pull a mark far out, and the centre too.", "Densities of states are of both spins, and are converged to about 5%, except beside narrow peaks and in dips. Those at the Fermi level are averaged over about 0.1 eV, so beside a steep edge they take in its tail.", "The rest of the states lies in shells that aren't named, such as most elements' outer s, or in no orbital, as between the atoms. Most metals' empty p shells aren't projected on, so their neighbours' counts and shares take in part of that weight.", "The d shell of La is wide enough to take in part of the neighbours' states, so its weight in the filled states and at the Fermi level can be too high.", "The f shell of La is empty in the free atom, so its count is mixed in from other states, and its weight in the filled states and at the Fermi level depends much on the projection."], "values": {"filled_shells": {"La 5d": {"electrons_per_atom": 2.2, "centre_eV": -1.9, "lower_mark_eV": -5.8, "upper_mark_eV": -0.3}, "La 4f": {"electrons_per_atom": 0.2, "centre_eV": -0.98, "lower_mark_eV": -3.6, "upper_mark_eV": -0.2}, "Ga 4s": {"electrons_per_atom": 1.2, "centre_eV": -5.84, "lower_mark_eV": -6.6, "upper_mark_eV": -4.2}, "Ga 4p": {"electrons_per_atom": 1.9, "centre_eV": -1.39, "lower_mark_eV": -3.3, "upper_mark_eV": -0.3}}, "states_at_the_fermi_level_per_eV_per_atom": 0.41, "mean_states_per_eV_per_atom_in_ranges_from_the_fermi_level": {"−1.5 to 0 eV": 0.77, "−0.3 to 0 eV": 0.8, "0 to 0.3 eV": 0.31, "0 to 1.5 eV": 1.05}, "shares_at_the_fermi_level_percent": {"La 5d": 60, "Ga 4p": 27, "La 4f": 7, "Ga 4s": 4, "the rest": 3}, "states_at_the_fermi_level_per_eV_per_atom_of_its_element": {"La 5d": 0.49, "La 4f": 0.059, "Ga 4s": 0.031, "Ga 4p": 0.22}}, "structure": {"cell": {"a": 3.773}, "sites": [["La", "1a", 0, 0, 0], ["Ga", "1b", 0.5, 0.5, 0.5]], "relaxed_in": "r²SCAN", "starting_structure": "a calculated one from the Alexandria database"}, "ground_state": {"method": "r²SCAN", "program": "our DFT code", "energy_above_hull_meV_per_atom": 67, "magnetic_order": "none"}, "notes_on_the_results": {"notes": ["Within 1.5 eV of the Fermi level the density of states, per eV and atom and averaged over about 0.1 eV, is highest (2.15) at +1.00 eV. Within 1.5 eV of the Fermi level it is lowest (0.26) at +0.35 eV.", "The remaining notes are on the crystal's structure and ground state.", "The crystal lies 67 meV per atom above another structure of this formula, one from the Materials Project in space group Cmcm."]}, "run_times": {"this_property": ["Our DFT code, r²SCAN single point with density of states (2 atoms, 10×10×10 k-mesh, 17×17×17 k-mesh for the density of states): 7 s on 4 vCPUs (AMD EPYC)."]}}